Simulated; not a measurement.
{"formula": "Pt2Ge", "space_group": "P-62m", "property": "relaxed structure and ground state", "method": {"name": "HSEsol", "program": "dft", "in_general": "The crystal is relaxed with density functional theory in a plane-wave PAW code, using HSEsol, a hybrid of PBEsol with a quarter of exact exchange at short range, with spin. DFT starts from a learned potential's guess (PET-MAD or PET-OMat) where that lies near the starting structure, and from the starting structure too where the guess goes far. A few collinear magnetic orders are tried wherever a moment survives, and the relaxation keeps the starting symmetry unless such an order lowers it. All this is at 0 K, for perfectly ordered crystals, without zero-point energy, spin–orbit coupling, a Hubbard U or long-range dispersion forces. Here r²SCAN relaxes each crystal first and searches its magnetic orders. HSEsol then relaxes it again on a coarser k-mesh, and its energy is corrected to the usual mesh by the change that r²SCAN shows between the two. In HSE06, where we tested it, that leaves an error of about 2 meV per atom in an insulator, and up to 20 in a metal. Where both functionals give a crystal no moments and a gap of over 0.15 eV, and r²SCAN shows that the coarser mesh displaces its structure, that is corrected in the same way.", "caveats": ["HSEsol keeps HSE06's screening length, which HSE06's authors chose partly by its agreement with 13 solids' measured band gaps."]}, "notes": ["HSEsol began from r²SCAN's result, and ran on a coarser k-mesh. Its energy is corrected to the usual mesh by the change that r²SCAN shows between the two, which in a metal leaves it uncertain by 5 to 20 meV per atom."], "values": {"volume_Å3_per_atom": 14.93, "density_g_per_cm3": 17.15, "formation_energy_eV_per_atom": -0.534, "band_gap_eV": 0.0, "magnetic_order": "none"}, "structure": {"cell": {"a": 6.643, "c": 3.517}, "sites": [["Pt", "3f", 0.3837, 0, 0], ["Pt", "3g", 0.7221, 0, 0.5], ["Ge", "1a", 0, 0, 0], ["Ge", "2d", "1/3", "2/3", 0.5]], "relaxed_in": "HSEsol", "starting_structure": "a calculated one from the Materials Project", "before_relaxation": {"space_group": "P-62m", "cell": {"a": 6.744, "c": 3.541}, "sites": [["Pt", "3f", 0.3782, 0, 0], ["Pt", "3g", 0.7169, 0, 0.5], ["Ge", "1a", 0, 0, 0], ["Ge", "2d", "1/3", "2/3", 0.5]]}}, "notes_on_the_results": {"notes": ["Relaxed Pt₂Ge: space group P-62m, 9 atoms in the primitive cell, 14.93 Å³ per atom, 17.15 g/cm³", "Neighbours: Pt1 has 5 Ge (1 at 2.55 and 4 at 2.71 Å) and 6 Pt (2 at 2.85 and 4 at 2.88 Å). Pt2 has 4 Ge (2 at 2.42 and 2 at 2.55 Å) and 6 Pt (2 at 2.85 and 4 at 2.88 Å). Ge1 has 9 Pt at 2.55 Å [tricapped trigonal prism]. Ge2 has 9 Pt (3 at 2.42 and 6 at 2.71 Å). The shortest Ge–Ge distance is 3.52 Å.", "Formation energy: −0.534 eV per atom, from fcc Pt (space group Fm-3m, ferromagnetic in the lowest state that our search found in HSEsol, unlike the real metal) and Ge (space group Fd-3m).", "Magnetism: no moments. No lower state with moments came from a search in r²SCAN, or from a start with high spins in HSEsol.", "r²SCAN had relaxed the crystal to 15.48 Å³ per atom.", "Band gap (HSEsol): none, so it is a metal."]}, "run_times": {"this_calculation": ["r²SCAN single point, 6 runs (9 atoms): from 9 s (270 k-points, light settings) to 27 s (896 k-points) on 4 vCPUs, summing to 96 s.", "r²SCAN single point (9 atoms, 270 k-points, spin-polarised, light settings): 6 s on 16 vCPUs (AMD EPYC).", "r²SCAN relaxation (9 atoms, 396 k-points, 5 steps): 20 s on 4 vCPUs (Intel Xeon Platinum 8488C).", "HSEsol single point, 3 runs (9 atoms, 112 k-points): from 51 s to 1.8 min (both of those: spin-polarised) on 16 vCPUs, summing to 3.6 min.", "HSEsol relaxation (9 atoms, 112 k-points, 6 steps): 3.7 min on 16 vCPUs (AMD EPYC).", "Together these used 2.1 vCPU-hours."]}}